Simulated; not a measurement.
{"formula": "K2Cu(SeO3)2", "space_group": "C2/m", "property": "band gap", "method": {"name": "HSE06, without phonons or spin–orbit coupling", "program": "dft", "known_error": "In our tests on nine magnetic oxides of copper, HSE06's gap was always wider than the measured one, by 1.4 eV on average."}, "notes": ["Whether the gap is direct is judged in the zone of the magnetic cell, which is twice as large as the crystal's primitive cell and folds its bands.", "Excitations within a partly filled d shell can absorb light far below this gap.", "The remaining notes are on the crystal's structure and ground state.", "r²SCAN can choose the wrong magnetic order, or give one to a crystal that really has none."], "structure": {"cell": {"a": 10.027, "b": 5.349, "c": 6.844, "beta": 114.72}, "sites": [["K", "4i", 0.1849, 0, 0.5799], ["Cu", "2a", 0, 0, 0], ["Se", "4i", 0.3772, 0, 0.1138], ["O", "4i", 0.2877, 0, 0.2717], ["O", "8j", -0.0049, 0.2501, 0.2092]], "relaxed_in": "r²SCAN", "starting_structure": "a guess, made by putting other elements into another crystal's structure, and relaxing or resizing it with learned potentials"}, "values": {"band_gap_eV": 4.04, "gap_type": "indirect", "least_direct_gap_eV": 4.13, "sizes_of_the_largest_moments_within_atomic_spheres_μB": {"Cu": 0.76}}, "ground_state": {"method": "r²SCAN", "program": "dft", "energy_above_hull_meV_per_atom": 0, "band_gap_eV": 1.78, "magnetic_order": "antiferromagnetic"}, "run_times": {"this_property": ["HSE06 single point with band energies (22 atoms, 24 k-points, bands at 5 k-points, spin-polarised): 45 s on 16 vCPUs (AMD EPYC)."]}}